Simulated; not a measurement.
{"formula": "Ti2VGa", "space_group": "P4/mmm", "property": "magnetic ground state among collinear orders", "method": {"name": "r²SCAN", "program": "dft", "known_error": "On metals of V to Ni other than oxides and halides in our tests, it told rightly whether a magnet has a net moment or is an antiferromagnet in 82 of 96, made strong magnets' net moments 14% too large on average, and gave moments to 13 of 22 that have no magnetic order. Its competing phases and elements may have used any of our builds. Put on one zero, their energies agreed within 0.13 meV per atom in nine of ten, but about one magnetic run in fifty ended in another state."}, "notes": ["The moments are spins alone, and a site's is that within a sphere whose radius is about 0.4 of its atom's shortest bond.", "Plain r²SCAN's moments in the antiferromagnetic metals that we tested were about right where the measured ones are large, but 1 to 2 μB too high where those are about 2 μB or less. Plain r²SCAN also gives moments, small or large, to many metals that have no magnetic order."], "caution": "Some of these results are doubtful; see the notes after them.", "values": {"magnetic_order": "antiferromagnetic", "kind_of_order_is_decided_in_this_method": true, "net_moment_μB_per_formula_unit": 0.0, "site_moments_μB": {"V": [1.61, -1.61]}, "list_of_orders": [{"order": "the ground state's order (spins opposed in all of the V–V pairs at 3.22 Å and all at 6.03 Å)", "energy_meV_per_magnetic_atom": -7.1}, {"order": "spins opposed in none of the V–V pairs at 3.22 Å and all at 6.03 Å", "energy_meV_per_magnetic_atom": -2.3}, {"order": "parallel spins", "energy_meV_per_magnetic_atom": 0}, {"order": "spins opposed in half of the V–V pairs at 3.22 Å and all at 6.03 Å", "energy_meV_per_magnetic_atom": 0.7}]}, "structure": {"cell": {"a": 3.215, "c": 6.043}, "sites": [["Ti", "2g", 0, 0, 0.247], ["V", "1c", 0.5, 0.5, 0], ["Ga", "1d", 0.5, 0.5, 0.5]], "relaxed_in": "r²SCAN", "starting_structure": "a calculated one from the Alexandria database"}, "ground_state": {"method": "r²SCAN", "program": "dft", "energy_above_hull_meV_per_atom": 25}, "notes_on_the_results": {"notes": ["By their coarse meshes of k-points, the list's energies can be several meV off.", "Spins are opposed in all of the V–V pairs at 3.21 Å and in none at 4.55 Å. The spins form alternating (111) layers, 2.1 Å apart.", "This is the lowest state found from seven collinear starts. The list's distances and energies, per V, are from rougher runs with fewer k-points, on the structure relaxed from parallel spins. With the two compared states relaxed and with the full k-points, this state lies 15.3 meV per V below parallel spins. The list leaves out further states, from +1.1 up."]}}